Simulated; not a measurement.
{"step": "Si2H6* → 2 SiH3*", "covered_by": "F*, 14 in the cell, or 12.8 a nm²", "face": "Ir(211)", "about": "Part of a network of reactions for the thermal atomic layer deposition of Ir on itself. The slab was cut from the crystal at rev-vdW-DF2's lattice (a = 3.859 Å), and is 8.5 Å thick, with its lowest 50% of atoms held. It has (111) terraces three atoms wide, between (100) steps. In rev-vdW-DF2's tests of this slab with Cl, CO and an adatom, a finer k-mesh than the energies' moved an energy of adsorption by up to 0.008 eV (0.4%), a wider cell (where the site was the same) by 0.009 eV (0.5%), and more held layers by 0.02 eV (1.2%), where the percentages are of those energies' mean size.", "method": "Plane-wave PAW DFT in our DFT code. rev-vdW-DF2 made the structures and vibrations, from starts that learned potentials proposed, and r²SCAN+rVV10, optB88-vdW and RPBE are single points on those structures. optB88-vdW is close kin to rev-vdW-DF2, so their agreement shows little. RPBE has no dispersion, so it binds large fragments too weakly, to the slab and to each other. A star marks what is adsorbed. Energies are electronic, with no zero-point energy unless they say so. PET-MAD ran with D3 dispersion. The slab is Ir72, with its lowest 36 atoms held, in a cell of 1.09 nm² by 27.5 Å, with a dipole correction. Its k-mesh is 2×2 shifted for structures and 3×3 shifted for energies, which are extrapolated from a Gaussian smearing of 0.2 eV. Each energy had a search for lower electronic states. rev-vdW-DF2's also tested for a magnet, and the other methods have spin only where it found one. In a bond or a structure the slab's atoms are marked (s) and the layer's (l), and z is from the slab's highest atom under the layer alone. Atoms count as bonded within 1.22 times the sum of their covalent radii plus 0.1 Å, and hollows of different stacking aren't told apart. Wavenumbers are with the slab held still, so by the reduced mass the stretch of a bond to one of its atoms is too low, by up to about half where that atom is much the lighter. The layer is held still too, so the stretch of a heavy atom's bond to one of its light atoms can be several times too low. The layer's copies are spectators, and whatever the equation names is added to them. Every structure has that same count, which stay whole on the slab but are arranged anew, and its energy is taken against the layer alone, as its own search arranged it, which needn't be the lowest way. What is added can squeeze the spectators into the rest of a small cell, which can cost more than on a wide face at this coverage. Only a metal atom that is added, bare or in a complex, may bond to spectators, and not if one of its ligands is their like. Any other bond to one counts as another species, and so as another step. Whether such a layer would form, or last at a process's temperature, isn't tested here. Each reactant and product is at its lowest found, in a cell of its own with the whole layer. But Si2H6* was sought by landing the free molecule, so a lower form may lie behind a barrier. A path may pass through such a form, and the values still count from the given one.", "the_layer_alone_in_rev-vdW-DF2": {"copies_by_their_bonds": {"F to 2 Ir": 8, "F to 1 Ir": 6}}, "search": "The learned potential PET-MAD began 36 scans and 80 guesses with the bonds half made, and refined the lowest.", "known_errors": ["Against 15 barriers of small molecules on Ru, Rh, Ir and NiAl, derived from measurements (three are those of functionals that match molecular beams, one of them RPBE), the mean absolute error was 0.41 eV (46% of the mean size) in rev-vdW-DF2, 0.50 (55%) in r²SCAN+rVV10, 0.35 (39%) in optB88-vdW and 0.16 (18%) in RPBE. On average rev-vdW-DF2 put the 7 from the gas 0.56 eV (77%) too low, the 5 splittings on the surface 0.29 eV (31%) too low and the 3 recombinations 0.28 eV (22%) too high. In rev-vdW-DF2, 29 differences between them of over 0.2 eV (0.87 on average) were 58% off, and 86% had the right sign. So rev-vdW-DF2 missed our pass mark (0.2 eV and 25%, with differences under 50% off and 85% right in sign). RPBE met it. Trends between faces are barely tested. No measured case had a halogen, a precursor or a large ligand, or was on Mo or a silicide.", "That check is of clean faces. Among spectators only two values were checked, water's binding among O on Ru and CO's barrier to burning among O on Rh (with 0.44 of a layer, against the measured 0.5), and the mean absolute error was 0.18 eV (20% of the mean size) in rev-vdW-DF2, 0.33 (37%) in r²SCAN+rVV10, 0.18 (21%) in optB88-vdW and 0.27 (30%) in RPBE. These are too few for a pass.", "A lower arrangement may exist. A fragment that is no step's reactant has seldom had such a start.", "Of 161 random states and tops on covered faces, a search twice as long from another seed found one lower by over 0.1 eV for 29 (18%), by 1.12 eV at most, and only a higher one for 25. It found one for 1 of the 2 that had none.", "In 14 random cases with no spin in the narrower cells, VASP's r²SCAN+rVV10 gave the saddles' heights over their two ends within 0.008 eV of this program's on average (1.0% of their mean size), and 0.04 eV at worst."], "outcome": "Its barrier is unknown, which doesn't show that the step is slow. The search with the potential found no path from these reactants to these products. That may mean that the layer leaves it no room or reacts with it, or only that the search failed.", "reaction_energy_eV": {"covered": {"rev-vdW-DF2": -1.42, "r²SCAN+rVV10": -2.03, "optB88-vdW": -1.02, "RPBE": -0.9, "range": "1.13 eV, 84% of their mean size (1.01 eV without RPBE)", "signs": "agree"}}, "doubts": ["Some of these results are doubtful; see the notes after them."], "notes_on_the_results": {"doubts": ["Si2H6* has a pose 1.10 eV lower in rev-vdW-DF2 that counts as broken, though its Si–H distance is only 1.95 Å, so its energy depends on where a bond is taken to end.", "In rev-vdW-DF2 3 of 5 starts of Si2H6* didn't stay as they were. The lowest of those became SiH3SiH* + 2 H*, 1.10 eV below the given state, which may be short-lived.", "On PET-MAD 17 of 56 starts of Si2H6* broke up, so it may split where it reaches the slab, as most of those starts put it in a ready hole in the layer. Its state is only the lowest that stayed whole.", "SiH3* has a pose 0.65 eV lower in rev-vdW-DF2 that counts as broken, though its Si–H distance is only 2.13 Å, so its energy depends on where a bond is taken to end.", "In rev-vdW-DF2 4 of 6 starts of SiH3* didn't stay as they were. The lowest of those became SiH* + 2 H*, 1.71 eV below the given state, which may be short-lived."]}, "run_times": ["a search for a fragment's layers with the learned potential PET-MAD (98 atoms): 3,313 s on 16 vCPUs (AMD EPYC).", "anneals by molecular dynamics, and relaxations with a learned potential, and not DFT (86 atoms): 99 s on one shared H100.", "relaxations with a learned potential, and not DFT (86 atoms): 2 s on one shared H100.", "rev-vdW-DF2 relaxation of a slab in our DFT code, 4 runs (86 atoms): 66 to 117 s each on 16 vCPUs (AMD EPYC).", "rev-vdW-DF2 single point on a slab in our DFT code, with a search for lower electronic states (86 atoms): 457 s on 16 vCPUs (AMD EPYC).", "a search for a fragment's poses with the learned potential PET-MAD (80 atoms): 322 s on 16 vCPUs (Intel Xeon).", "a search for a fragment's poses among spectators with the learned potential PET-MAD (94 atoms): 760 s on 16 vCPUs (Intel Xeon).", "a search for a step's saddles with the learned potential PET-MAD (94 atoms): 1,436 s on 16 vCPUs (AMD EPYC)."]}